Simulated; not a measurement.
{"formula": "Ti2PtCu3", "space_group": "Fddd", "property": "relaxed structure and formation energy", "method": {"name": "r²SCAN", "program": "dft", "known_error": "On alloys and other crystals with few anions or none in our tests, it missed measured formation enthalpies by 0.05 eV per atom and volumes by 1.5% on average. Its competing phases and elements may have used any of our builds. Put on one zero, their energies agreed within 0.13 meV per atom in nine of ten, but about one magnetic run in fifty ended in another state."}, "notes": ["A learned potential took the relaxation's first steps, and DFT finished it. No distortion of lower symmetry was looked for, except any that an order of spins or orbitals brings, so the crystal may be unstable against one.", "The values with spin–orbit coupling rest on a further run, with no atom moved. All the others leave it out.", "The hull is built from a list of measured and predicted phases of these elements, in the same method. Most of those were relaxed by a learned potential and then loosely by DFT, which in a few left the potential's cell as it was.", "In our tests the cohesive energies of 22 transition metals missed by 0.4 eV per atom on average, and a compound carries its elements' errors in proportion.", "The states at the Fermi level are averaged over about 0.1 eV.", "A label such as Cu1 counts that element's sites, in the structure's order.", "The formation energy is relative to ω-Ti (lower in r²SCAN than its usual form), fcc Pt and fcc Cu.", "Our list of phases has no other structure of this formula, so none was compared."], "values": {"formation_energy_eV_per_atom": -0.344, "energy_above_hull_meV_per_atom": 69, "cohesive_energy_eV_per_atom": 4.8, "band_gap_eV": 0.0, "states_at_fermi_level_per_eV_per_atom": 0.44, "unenhanced_sommerfeld_coefficient_mJ_per_K2_per_mol_of_atoms": 1.03, "density_g_per_cm3": 9.69, "volume_Å3_per_atom": 13.75, "magnetic_order": "none", "formation_energy_with_spin_orbit_eV_per_atom": -0.344, "band_gap_with_spin_orbit_eV": 0.0, "states_at_fermi_level_with_spin_orbit_per_eV_per_atom": 0.44, "dimensions_of_bonding": 3, "is_polar": false, "nearest_neighbours_Å": {"Cu–Cu": 2.56, "Ti–Cu": 2.59, "Ti–Pt": 2.59}, "neighbours": {"Ti": "3 Pt (2 at 2.59 and 1 at 2.86 Å), 7 Cu at 2.59 to 2.79 Å and 2 Ti at 2.83 Å [cuboctahedron]", "Pt": "6 Ti (4 at 2.59 and 2 at 2.86 Å) and 6 Cu (4 at 2.72 and 2 at 2.78 Å) [cuboctahedron]", "Cu1": "4 Ti at 2.59 Å, 6 Cu (2 at 2.60 and 4 at 2.72 Å) and 2 Pt at 2.78 Å [cuboctahedron]", "Cu2": "5 Cu (2 at 2.56, 1 at 2.60 and 2 at 2.72 Å), 5 Ti (1 at 2.67, 2 at 2.69 and 2 at 2.79 Å) and 2 Pt at 2.72 Å [cuboctahedron]"}, "lowest_mixture_of_other_formulas": [{"formula": "TiCu4", "space_group": "Pnma", "share_of_atoms": 0.53, "formation_energy_eV_per_atom": -0.091, "structure_is_from": "the Materials Project"}, {"formula": "Ti5Pt3", "space_group": "P-4m2", "share_of_atoms": 0.242, "formation_energy_eV_per_atom": -0.866, "structure_is_by_analogy": true}, {"formula": "TiPtCu", "space_group": "I4mm", "share_of_atoms": 0.227, "formation_energy_eV_per_atom": -0.682, "structure_is_by_analogy": true}], "energy_above_that_mixture_meV_per_atom": 69}, "structure": {"origin_choice": 2, "cell": {"a": 5.565, "b": 7.287, "c": 16.271}, "sites": [["Ti", "16g", 0.125, 0.125, 0.3011], ["Pt", "8a", 0.125, 0.125, 0.125], ["Cu", "8b", 0.125, 0.125, 0.625], ["Cu", "16g", 0.125, 0.125, 0.4651]], "relaxed_in": "r²SCAN", "before_relaxation": {"source": "a calculated one from the Alexandria database", "space_group": "Fddd", "origin_choice": 2, "cell": {"a": 5.593, "b": 7.396, "c": 16.364}, "sites": [["Ti", "16g", 0.125, 0.125, 0.3008], ["Pt", "8a", 0.125, 0.125, 0.125], ["Cu", "8b", 0.125, 0.125, 0.625], ["Cu", "16g", 0.125, 0.125, 0.4647]]}}, "notes_on_the_results": {"notes": ["No lower state came from starting with parallel or opposed spins. The first, coarse run had moments, which died in the relaxation."]}, "run_times": {"relaxation_and_ground_state": ["The learned potential PET-MAD, first guess at the structure, which DFT may not use (12 atoms): 16 s on 4 vCPUs (AMD EPYC).", "r²SCAN single point, 10 runs (12 atoms): from 8 s (189 k-points, light settings) to 38 s (189 k-points, spin-polarised, light settings) on 4 vCPUs (AMD EPYC), summing to 4.0 min.", "r²SCAN single point, 3 runs (spin-polarised, light settings): from 19 s (12 atoms, 189 k-points) to 63 s (24 atoms, 180 k-points) on 16 vCPUs (AMD EPYC), summing to 1.7 min.", "r²SCAN relaxation, 3 runs (12 atoms): from 17 s (504 k-points, 5 steps) to 39 s (256 k-points, spin-polarised, 7 steps) on 16 vCPUs (AMD EPYC), summing to 88 s.", "r²SCAN single point with band energies (12 atoms, 252 k-points, bands at 229 k-points): 18 s on 16 vCPUs (AMD EPYC).", "r²SCAN single point with density of states (12 atoms, 135 k-points, 1,080-point k-mesh for the density of states): 15 s on 16 vCPUs (AMD EPYC).", "r²SCAN+SOC single point with density of states (12 atoms, 135 k-points, 1,080-point k-mesh for the density of states): 48 s on 16 vCPUs (AMD EPYC).", "Together these used 90 vCPU-minutes."]}}